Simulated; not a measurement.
{"formula": "Sr9Tl4H", "space_group": "I4/m", "property": "orbital make-up of the electronic states", "method": {"name": "r²SCAN, with Löwdin's projections of the states", "program": "our DFT code", "known_error": "In our tests on 61 crystals, our DFT code and VASP agreed within 0.05 eV on a centre and 1 point on a share nine times in ten, but another choice of orbitals often changes a share by 10 to 60% of itself, and typically moves a centre by 0.1 eV, or by 0.3 for an early metal's d and 0.7 for a metal's p."}, "notes": ["Our DFT code projects the states on free atoms' orbitals, made orthogonal by Löwdin's method, and our own script averages over energy, so counts and shares are approximate.", "A shell's centre is the mean energy of the middle 80% of its filled states, over all its element's atoms, and its marks are the means around their 10% and 90% points. Its count includes its share of the bonds, so a formally empty shell has one too.", "Energies are from the Fermi level, and states are counted down to −12 eV, or −17 for Tl 6s and Tl 6p. A shell may have gaps between its marks, so its centre is a mean and needn't be a level. Weight in a distant band can pull a mark far out, and the centre too.", "Densities of states are of both spins, and are converged to about 5%, except beside narrow peaks and in dips. Those at the Fermi level are averaged over about 0.1 eV, so beside a steep edge they take in its tail.", "The rest of the states lies in shells that aren't named, such as most elements' outer s, or in no orbital, as between the atoms. Most metals' empty p shells aren't projected on, so their neighbours' counts and shares take in part of that weight.", "The empty d shell of Sr is projected on for the shares, and not for the counts.", "The d shell of Sr is wide enough to take in part of the neighbours' states, so its weight at the Fermi level can be too high.", "These states are calculated without spin–orbit coupling, which would split Tl 6p."], "structure": {"cell": {"a": 13.383, "c": 5.653}, "sites": [["Sr", "2a", 0, 0, 0], ["Sr", "8h", 0.1114, 0.3781, 0], ["Sr", "8h", 0.3177, 0.6079, 0], ["Tl", "8h", 0.0962, 0.7606, 0], ["H", "2b", 0, 0, 0.5]], "relaxed_in": "r²SCAN", "starting_structure": "a calculated one, made by putting other elements into a structure from the Materials Project or the Crystallography Open Database and relaxing it with the learned potential PET-OMat"}, "values": {"filled_shells": {"Tl 6s": {"electrons_per_atom": 1.7, "centre_eV": -6.3, "lower_mark_eV": -6.7, "upper_mark_eV": -5.0}, "Tl 6p": {"electrons_per_atom": 3.5, "centre_eV": -0.82, "lower_mark_eV": -1.9, "upper_mark_eV": -0.1}, "H 1s": {"electrons_per_atom": 1.7, "centre_eV": -4.51, "lower_mark_eV": -4.7, "upper_mark_eV": -2.9}}, "states_at_the_fermi_level_per_eV_per_atom": 0.97, "mean_states_per_eV_per_atom_in_ranges_from_the_fermi_level": {"−1.5 to 0 eV": 0.73, "−0.3 to 0 eV": 1.05, "0 to 0.3 eV": 0.55, "0 to 1.5 eV": 0.51}, "shares_at_the_fermi_level_percent": {"Tl 6p": 47, "Sr 4d": 46, "the rest": 6}, "states_at_the_fermi_level_per_eV_per_atom_of_its_element": {"Sr 4d": 0.7, "Tl 6s": 0.015, "Tl 6p": 1.61, "H 1s": 0.007}}, "ground_state": {"method": "r²SCAN", "program": "our DFT code", "energy_above_hull_meV_per_atom": 7, "magnetic_order": "none"}, "notes_on_the_results": {"notes": ["Within 1.5 eV of the Fermi level the density of states, per eV and atom and averaged over about 0.1 eV, is highest (1.08) at −0.10 eV. It stays above half of that from −0.93 to +0.13 eV. Within 1.5 eV of the Fermi level it is lowest (0.16) at +0.50 eV."]}, "run_times": {"this_property": ["Our DFT code, r²SCAN single point with density of states, 2 runs (14 atoms, 7×7×7 k-mesh, 13×13×13 k-mesh for the density of states): 2.6 to 3.0 min each on 16 vCPUs (Intel Xeon).", "Of these, the runs added for the analysis of the shells (methods run: r²SCAN) used 48 vCPU-minutes.", "Of these, the runs added for the analysis of the Fermi level (methods run: r²SCAN) used 41 vCPU-minutes.", "A calculation may also rest on runs that weren't added for it."]}}